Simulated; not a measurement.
{"series": "Capture at the (-2/-3) level of Rh on a cation's site, in several hosts", "what_changes": "the host", "about": "These values are gathered from the members' own records, and the series may have further members that aren't given here. A pair of members is compared in the methods that have both. The methods disagree on it if two put it in opposite orders, each by more than any stated margin, and it's otherwise too close to tell if one is within that margin. Signs are counted likewise. A percentage is null where the mean size is within the margin. Agreement between methods doesn't show that they're right.", "quantities": [{"quantity": "the level above the valence band, in eV", "methods_and_checks": ["DFT, in supercells of 120 to 224 sites, with the screened hybrid HSE06, r²SCAN with 1/ε∞ of exact exchange (DD-r²SCAN), the middle-range hybrid HISS and plain r²SCAN. Each has its own band edges and its own curves, along the line between the two charges' minima. A small v is a vacancy. HSE06's levels passed their lab check, missing 55 measured ones, mostly in Si, Ge and GaN, by 0.13 eV on average (10% of the gap), while HISS's and r²SCAN's failed it. HSE06's differences within a host missed by 0.14 eV, nearly their own mean size, its only three in oxides were about 0.4 eV too shallow, and no gate oxide or silicon nitride was checked."], "members": [{"member": "Rh_Zr in monoclinic ZrO₂", "note": "-2 is never the stable charge.", "HSE06": 4.0, "DD-r²SCAN": 4.52, "HISS": 4.86, "r²SCAN": 3.16}, {"member": "Rh_Al in α-Al₂O₃", "note": "-3 is never the stable charge. Its own record has further notes.", "HSE06": 7.95, "DD-r²SCAN": 9.36, "HISS": 8.91, "r²SCAN": 7.15}], "agreement": {"margin": 0.03, "all methods": {"on_each_member's_sign": {"agree": 2, "disagree": 0}, "on_each_pair's_order": {"disagree": 0}}, "DD-r²SCAN against HSE06": {"on_each_member's_sign": {"agree": 2, "disagree": 0}, "on_each_pair's_order": {"disagree": 0}, "mean_difference": 0.965, "mean_absolute_difference_as_percent_of_the_mean_size": 16.2, "mean_absolute_difference_in_changes_between_members_as_percent_of_their_mean_size": 22.5}, "HISS against HSE06": {"on_each_member's_sign": {"agree": 2, "disagree": 0}, "on_each_pair's_order": {"disagree": 0}, "mean_difference": 0.91, "mean_absolute_difference_as_percent_of_the_mean_size": 15.2, "mean_absolute_difference_in_changes_between_members_as_percent_of_their_mean_size": 2.5}, "r²SCAN against HSE06": {"on_each_member's_sign": {"agree": 2, "disagree": 0}, "on_each_pair's_order": {"disagree": 0}, "mean_difference": -0.82, "mean_absolute_difference_as_percent_of_the_mean_size": 13.7}}}, {"quantity": "the mean of the two charges' relaxation energies, in eV", "methods_and_checks": ["DFT, in supercells of 120 to 224 sites, with the screened hybrid HSE06, r²SCAN with 1/ε∞ of exact exchange (DD-r²SCAN), the middle-range hybrid HISS and plain r²SCAN. Each has its own band edges and its own curves, along the line between the two charges' minima. A small v is a vacancy. These missed their lab check: 20 in HSE06, mostly in GaN, were too large by 0.17 eV on average (53% of their mean), as an offset and not a factor, though changes within a host were good to 28%."], "members": [{"member": "Rh_Zr in monoclinic ZrO₂", "note": "-2 is never the stable charge.", "HSE06": 0.89, "DD-r²SCAN": 0.92, "HISS": 0.96, "r²SCAN": 0.81}, {"member": "Rh_Al in α-Al₂O₃", "note": "-3 is never the stable charge. Its own record has further notes. HSE06's and r²SCAN's rest on an extended curve.", "HSE06": 2.5, "DD-r²SCAN": 2.55, "HISS": 2.5}]}, {"quantity": "the classical barrier to capturing an electron, in eV, where the level is in the gap and the curves give one under 2.5", "methods_and_checks": ["DFT, in supercells of 120 to 224 sites, with the screened hybrid HSE06, r²SCAN with 1/ε∞ of exact exchange (DD-r²SCAN), the middle-range hybrid HISS and plain r²SCAN. Each has its own band edges and its own curves, along the line between the two charges' minima. A small v is a vacancy. These missed their lab check: half of 16 in HSE06 were 0.12 to 2.3 eV where the measured activation energy is under 0.09, so a high one doesn't show that the real capture is slow."], "members": [{"member": "Rh_Zr in monoclinic ZrO₂", "note": "-2 is never the stable charge.", "HSE06": 0.06, "DD-r²SCAN": 0.11, "HISS": 0.04, "r²SCAN": 0.02}, {"member": "Rh_Al in α-Al₂O₃", "note": "-3 is never the stable charge. Its own record has further notes."}]}]}